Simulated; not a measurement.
{"formula": "GeO2", "space_group": "Fddd", "property": "spin–orbit splittings at the band edges", "method": {"name": "r²SCAN with spin–orbit coupling", "program": "dft", "known_error": "In our tests on 11 semiconductors with no atom heavier than tellurium, r²SCAN's split-off energies were typically 5% under the measured ones (in Carrier and Wei, arXiv:cond-mat/0403409), while its gaps are usually too narrow, and its spin splittings have had only one test against measurement (Sakano et al., arXiv:1205.3005)."}, "notes": ["The bands, and so the gap, were made self-consistent with spin–orbit coupling, with no atom moved.", "The crystal has an inversion, which with time reversal keeps every level twofold, so no band's spins are split.", "The remaining notes are on the crystal's structure and ground state.", "The gap in r²SCAN is typically 20 to 30% too narrow, by our tests."], "values": {"r²SCAN_gap_without_the_coupling_eV": 4.13, "r²SCAN_gap_with_the_coupling_eV": 4.13, "valence_top_at": "Γ", "conduction_bottom_at": "Γ", "valence_spin_splitting_meV": 0, "valence_spin_splitting_coefficient_α_eV_Å": 0, "conduction_spin_splitting_meV": 0, "conduction_spin_splitting_coefficient_α_eV_Å": 0}, "measured": ["Measured on GeO2 (rutile, P42/mnm): band gap 4.68 eV.", "Measured on GeO2 (rutile, P42/mnm): band gap 4.6 eV.", "Measured on GeO2 (rutile, P42/mnm): band gap 4.68 eV (10 K, optical absorption)."], "structure": {"origin_choice": 2, "cell": {"a": 5.011, "b": 10.126, "c": 15.543}, "sites": [["Ge", "16g", 0.125, 0.125, 0.3126], ["O", "16c", 1, 0, 0], ["O", "16f", 0.125, 0.4465, 0.125]], "relaxed_in": "r²SCAN", "starting_structure": "a calculated one from the Alexandria database"}, "ground_state": {"method": "r²SCAN", "program": "dft", "energy_above_hull_meV_per_atom": 132, "magnetic_order": "none"}, "notes_on_the_results": {"notes": ["Without the coupling, neither edge is a threefold level that lies clear of the other bands, so no split-off energy is given.", "The remaining notes are on the crystal's structure and ground state.", "The crystal lies 132 meV per atom above another structure of this formula, one from the Materials Project in space group P4_2/mnm."]}, "run_times": {"this_property": ["r²SCAN+SOC single point with band energies (12 atoms, 75 k-points, with a search for the band edges over many further k-points): 9 s on 16 vCPUs (Intel Xeon)."]}}